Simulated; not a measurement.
{"formula": "CsK2LiCl4", "space_group": "Cmcm", "property": "Bader charges", "method": {"name": "r²SCAN+rVV10, with Bader's analysis of the density", "program": "our DFT code", "known_error": "In our tests on over 100 crystals, our DFT code's and VASP's mean charges of an element differed by 0.01 e in the median, and by about 0.3 e at most, in perchlorates, where our DFT code's match a calculation with all the electrons."}, "notes": ["A Bader charge is not an oxidation state: in a salt it's usually smaller, and in an alloy it also counts how the atoms share the space.", "Our own script averages the atoms' charges, and gives any maximum of the density on a bond between two like atoms of a non-metal or metalloid to those atoms.", "The remaining notes are on the crystal's structure and ground state.", "The gap of a halide in r²SCAN+rVV10 is typically 25 to 35% too narrow, by our tests."], "values": {"mean_charges_e": {"Cs": 0.87, "K": 0.84, "Li": 0.9, "Cl": -0.86}, "mean_basin_volumes_Å3": {"Cs": 39.6, "K": 20.8, "Li": 3.7, "Cl": 38.6}}, "structure": {"cell": {"a": 4.317, "b": 14.953, "c": 14.996}, "sites": [["Cs", "4c", 0, 0.1001, 0.25], ["K", "8f", 0, 0.366, 0.0482], ["Li", "4c", 0, 0.8305, 0.25], ["Cl", "4a", 0, 0, 0], ["Cl", "4c", 0, 0.4123, 0.25], ["Cl", "8f", 0, 0.2626, 0.6264]], "relaxed_in": "r²SCAN+rVV10", "starting_structure": "a calculated one from the Alexandria database"}, "ground_state": {"method": "r²SCAN+rVV10", "program": "our DFT code", "energy_above_hull_meV_per_atom": 17, "magnetic_order": "none"}, "run_times": {"this_property": ["Our DFT code, r²SCAN+rVV10 single point with Bader charges (16 atoms, 80 k-points): 15 s on 16 vCPUs (Intel Xeon)."]}}